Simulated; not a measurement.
{"formula": "BaPd2As2", "space_group": "I4/mmm", "property": "orbital make-up of the electronic states", "method": {"name": "r²SCAN, with Löwdin's projections of the states", "program": "our DFT code", "known_error": "In our tests on 61 crystals, our DFT code and VASP agreed within 0.05 eV on a centre and 1 point on a share nine times in ten, but another choice of orbitals often changes a share by 10 to 60% of itself, and typically moves a centre by 0.1 eV, or by 0.3 for an early metal's d and 0.7 for a metal's p."}, "notes": ["Our DFT code projects the states on free atoms' orbitals, made orthogonal by Löwdin's method, and our own script averages over energy, so counts and shares are approximate.", "A shell's centre is the mean energy of the middle 80% of its filled states, over all its element's atoms, and its marks are the means around their 10% and 90% points. Its count includes its share of the bonds, so a formally empty shell has one too.", "Energies are from the Fermi level, and states are counted down to −12 eV, or −17 for Ba 5p, As 4s and As 4p. A shell may have gaps between its marks, so its centre is a mean and needn't be a level. Weight in a distant band can pull a mark far out, and the centre too.", "Densities of states are of both spins, and are converged to about 5%, except beside narrow peaks and in dips. Those at the Fermi level are averaged over about 0.1 eV, so beside a steep edge they take in its tail.", "The rest of the states lies in shells that aren't named, such as most elements' outer s, or in no orbital, as between the atoms. Most metals' empty p shells aren't projected on, so their neighbours' counts and shares take in part of that weight.", "The empty d shell of Ba is projected on for the shares, and not for the counts.", "The d shell of Ba is wide enough to take in part of the neighbours' states, so its weight at the Fermi level can be too high.", "These states are calculated without spin–orbit coupling, which would split Ba 5p."], "values": {"filled_shells": {"Ba 5p": {"electrons_per_atom": 6.0, "centre_eV": -13.24, "lower_mark_eV": -13.7, "upper_mark_eV": -11.6}, "Pd 4d": {"electrons_per_atom": 9.3, "centre_eV": -3.05, "lower_mark_eV": -4.8, "upper_mark_eV": -1.4}, "As 4s": {"electrons_per_atom": 1.7, "centre_eV": -11.05, "lower_mark_eV": -13.0, "upper_mark_eV": -5.4}, "As 4p": {"electrons_per_atom": 3.8, "centre_eV": -3.31, "lower_mark_eV": -6.1, "upper_mark_eV": -0.7}}, "states_at_the_fermi_level_per_eV_per_atom": 0.4, "mean_states_per_eV_per_atom_in_ranges_from_the_fermi_level": {"−1.5 to 0 eV": 0.59, "−0.3 to 0 eV": 0.35, "0 to 0.3 eV": 0.37, "0 to 1.5 eV": 0.29}, "shares_at_the_fermi_level_percent": {"As 4p": 48, "Pd 4d": 28, "Ba 5d": 14, "As 4s": 4, "the rest": 5}, "states_at_the_fermi_level_per_eV_per_atom_of_its_element": {"Ba 5d": 0.28, "Pd 4d": 0.28, "As 4s": 0.04, "As 4p": 0.48}}, "structure": {"cell": {"a": 4.527, "c": 20.709}, "sites": [["Ba", "4e", 0, 0, 0.1239], ["Pd", "4c", 0, 0.5, 0], ["Pd", "4e", 0, 0, 0.3053], ["As", "4d", 0, 0.5, 0.25], ["As", "4e", 0, 0, 0.4334]], "relaxed_in": "r²SCAN", "starting_structure": "a calculated one from the Materials Project"}, "ground_state": {"method": "r²SCAN", "program": "our DFT code", "energy_above_hull_meV_per_atom": 0, "magnetic_order": "none"}, "notes_on_the_results": {"notes": ["Within 1.5 eV of the Fermi level the density of states, per eV and atom and averaged over about 0.1 eV, is highest (0.78) at −1.25 eV. Within 1.5 eV of the Fermi level it is lowest (0.18) at +0.40 eV."]}, "run_times": {"this_property": ["Our DFT code, r²SCAN single point with density of states, 2 runs (10 atoms, 8×8×8 k-mesh, 15×15×15 k-mesh for the density of states): 29 to 32 s each on 16 vCPUs (AMD EPYC).", "Of these, the runs added for the analysis of the shells (methods run: r²SCAN) used 7.7 vCPU-minutes.", "Of these, the runs added for the analysis of the Fermi level (methods run: r²SCAN) used 8.5 vCPU-minutes.", "A calculation may also rest on runs that weren't added for it."]}}